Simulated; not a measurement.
{"formula": "VOF", "space_group": "P2_1", "property": "band gap and magnetic moments under pressure", "method": {"name": "r²SCAN+U (U = 1 eV on V), from cells of slightly less and more volume with the shape and atoms relaxed, at 0 K", "program": "dft", "known_error": "In our tests of r²SCAN on nine mostly stiff crystals without moments, the gap's dE/d ln V was on average 1.0 eV from the measured one and its dE/dP 7 meV per GPa, though a soft crystal's error per GPa can be many times that, and those tests say nothing of a magnet's slopes."}, "notes": ["The remaining notes are on the crystal's structure and ground state.", "In our tests on oxides, the gap in r²SCAN with a U missed measured ones by 0.5 eV on average, and was about as often too wide as too narrow.", "r²SCAN+U can choose the wrong magnetic order, or give one to a crystal that really has none."], "values": {"gap_slope_with_pressure_meV_per_GPa": -9.5, "gap_slope_with_log_volume_eV": 1.59, "least_direct_gap_slope_with_log_volume_eV": 1.59, "log_moment_slope_with_log_volume": 0.15, "hydrostatic_bulk_modulus_GPa": 166}, "structure": {"cell": {"a": 4.623, "b": 4.637, "c": 9.231, "beta": 90.21}, "sites": [["V", "2a", 0.211, 0, 0.0835], ["V", "2a", 0.2208, 0.9912, 0.7487], ["V", "2a", 0.2803, 0.0522, 0.4168], ["O", "2a", 0.0555, 0.1975, 0.9158], ["O", "2a", 0.0651, 0.2054, 0.2517], ["O", "2a", 0.435, 0.8427, 0.583], ["F", "2a", 0.0409, 0.2314, 0.5831], ["F", "2a", 0.4417, 0.7894, 0.9167], ["F", "2a", 0.4627, 0.8174, 0.2492]], "relaxed_in": "r²SCAN+U (U = 1 eV on V)", "starting_structure": "a calculated one from the Alexandria database"}, "ground_state": {"method": "r²SCAN+U", "program": "dft", "energy_above_hull_meV_per_atom": 6, "band_gap_eV": 0.78, "magnetic_order": "ferromagnetic"}, "notes_on_the_results": {"notes": ["With 2% less and more volume (steps of 0.02 in ln V), and the shape and atoms relaxed, in the same magnetic order, the pressure changes by +3.50 and −3.16 GPa, which is a bulk modulus of 166 GPa. Each 1% of volume changes a by 0.42%, b by 0.39% and c by 0.19%, and the angles too.", "The r²SCAN+U gap changes by −32 meV when squeezed and by +31 meV when stretched, so dE/d ln V is 1.59 eV and dE/dP is −9.5 meV per GPa.", "The least direct gap changes by −32 meV when squeezed and by +31 meV when stretched, so its dE/d ln V is 1.59 eV and its dE/dP is −9.6 meV per GPa.", "The integral of the spin density's size, which is 0.71 μB per atom, changes by −0.29% when squeezed and by +0.31% when stretched, so d ln m/d ln V is 0.15. The net moment doesn't change.", "The remaining notes are on the crystal's structure and ground state.", "The crystal lies 6 meV per atom above another structure of this formula, one from our own calculations in space group Pmn2_1."]}, "run_times": {"this_property": ["r²SCAN+U relaxation in a fixed cell, 7 runs (18 atoms, 180 k-points, spin-polarised): from 30 s (2 steps) to 91 s (5 steps) on 16 vCPUs (AMD EPYC), summing to 7.9 min.", "r²SCAN+U single point with band energies, 3 runs (18 atoms, 180 k-points, spin-polarised): from 27 s (bands at 62 k-points) to 36 s (bands at 63 k-points) on 16 vCPUs (AMD EPYC), summing to 96 s.", "Together these used 2.5 vCPU-hours."]}}